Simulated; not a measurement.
{"title": "On β-Si₃N₄(0001) with 6.0 F and 6.0 NH per nm², one Si atom takes 1 HCOO in exchange for the surface's halide", "sort": "ligand exchange", "process": "A model of a step in thermal atomic layer etching. Materials and reagents are varied systematically, so this pair needn't be a known or workable etch.", "surface": "β-Si₃N₄(0001) with 6.0 F and 6.0 NH per nm². The reacting atom is one of the top Si atoms, chosen for its bonds to F. It starts with 3 N and 1 F as neighbours, of which 1 F is terminal.", "notation": "Each energy is that of its equation's right side less the left, so it's negative where energy is released. What isn't in square brackets is a gas.", "series": [{"series": "On fluorides and fluorinated surfaces, a metal atom takes 1 HCOO in exchange for the surface's halide", "what_changes": "the surface", "here": "β-Si₃N₄(0001) with 6.0 F and 6.0 NH per nm²"}, {"series": "On β-Si₃N₄(0001) with 6.0 F and 6.0 NH per nm², one Si atom takes 1 of an anionic ligand in exchange for the surface's halide", "what_changes": "the ligand", "here": "HCOO"}], "method": {"slab": "The slab was cut from the bulk crystal, with five atomic planes. Its lowest layers are held at the bulk's places, and their cut bonds are capped with H. Its top was annealed with the learned potential PET-MAD-S 1.6, and r²SCAN+rVV10 then chose among several forms. For this record DFT relaxed all but the 60 held atoms of the slab's 141 (Si₄₅N₆₀H₂₇F₉), in a periodic cell of 13.16 by 13.16 Å at 120° (1.50 nm²) that is 27.5 Å high.", "dft": "Plane-wave PAW DFT in our DFT code, with a cutoff of 570 eV (around which the plane waves fade out), the Γ point alone, Gaussian smearing of 0.02 eV and a dipole correction. Each gas is one molecule in a box, at the same cutoff. Structures were converged on r²SCAN+rVV10's own forces, to 0.03 eV/Å unless a doubt says otherwise, by our optimiser, in which a learned potential only chooses the next point. Each energy is then a single point with a search for lower electronic states, magnetic ones included. The values in HSE06-D3(BJ), rev-vdW-DF2, RPBE and ωB97M-V are such single points on r²SCAN+rVV10's structures, and not those methods' own minima or saddles. RPBE has no dispersion term, so can put a state that dispersion binds, as it does a large adsorbed molecule, far too high.", "search": "Each changed surface was searched with the potential PET-MAD-S 1.6, learned from r²SCAN without spin, with D3(BJ) added, in 144 relaxations from random starts, short hot dynamics, ligands placed anew and hops of anions. Only forms in which every ligand is whole and bonded to the reacting atom, and no other metal atom has moved by over 1.6 Å, were counted. Molecules' shapes and spins were searched with the learned potential OrbMol-v2. DFT relaxed the lowest one or few of each, and its own lowest is given. A lower form may exist."}, "known_errors": ["This sort missed our check against the temperatures at which chlorosilanes and TiCl₄ begin to etch fluoride powders, which tests only an order. Over 17 cases, the energy of an atom's whole removal from one flat face in r²SCAN+rVV10 put 28 of 38 like pairs (74%) in the measured order, where the mark was 75% and chance gives 50%. Those cases rest on seven slabs, and no other ligand or sort of surface was tested.", "A search with twice the effort and another seed led DFT to a form of one of the changed surfaces over 0.1 eV lower in 11 of 46 repeated cases (by up to 1.33 eV). Those repeats were made without any deeper search. On halides, slabs with 1.5 to 2.1 times the atoms changed 12 cases' energies by 0.076 eV on average (2.1% of their mean size), and by at most 0.22. VASP, on the same structures and where it found the same total moments, changed 26 cases' energies by 0.035 eV on average (1.3% of their mean size), and by at most 0.18. A finer k-mesh changed 24 cases' energies by 0.007 eV on average (0.2% of their mean size), and by at most 0.08.", "With two or more ligands on the atom, one search alone can miss a far lower form. ", "Molecules and crystals passed our check of the changes between like cases, against measured or tabulated enthalpies, which include the vibrations that these energies lack. r²SCAN+rVV10's mean errors, with their shares of the enthalpies' mean size, were 0.17 eV (5%) for 19 sublimations of halides, 0.10 eV (9%) for 13 gaseous dimers and adducts, 0.31 eV (33%) for 9 gas reactions that each exchange two to four F for Cl (half of it from InF₃ alone) and 0.33 eV (35%) for 4 reactions that form gaseous acetylacetonates. In the first two groups its values mostly lie above the enthalpies. On r²SCAN+rVV10's structures the four shares were 4, 8, 50 and 52% in HSE06-D3(BJ); 11, 10, 39 and 46% in rev-vdW-DF2; 43, 42, 41 and 53% in RPBE; 4, 5, 35 and 24% in ωB97M-V.", "Energies are electronic ones, extrapolated to no smearing, with no zero-point, thermal or entropy terms and no spin–orbit coupling. They hold for this slab and coverage, and the slab's size wasn't varied for this case.", "These are differences between minima. No barrier was calculated, nor any decomposition of the ligands, and each gas is the one written molecule, though some would condense or form larger ones."], "values": [{"quantity": "energy to take up the last ligand from its acid", "definition": "[the starting surface] + HCOOH → [the surface with 1 HCOO on its Si atom and 1 F fewer] + HF", "eV": {"r²SCAN+rVV10": 0.65, "HSE06-D3(BJ)": 0.57, "rev-vdW-DF2": 0.64, "RPBE": 0.95, "ωB97M-V": 0.58}, "agreement": "The 4 methods with dispersion agree on the sign, and span 0.08 eV, or 12% of r²SCAN+rVV10's value. RPBE, without dispersion, has the same sign as r²SCAN+rVV10."}], "states": {"about": "All of these are r²SCAN+rVV10's, unless a key names another method. An atom's number is its place in the cell, and a bonded neighbour is any atom within about 1.3 times the sum of the covalent radii. A slab's gap and edges are those of the whole thin slab at its k-points, surface states and underside included, so they aren't the material's own. The dipole is the whole cell's, and is positive where its positive end is on top. Numbers differ from state to state. Positions are those of the reacting atom, its ligands and their bonded neighbours, or of the atoms around a vacancy, with the vacuum along +z.", "each": [{"state": "the starting surface", "formula": "Si₄₅N₆₀H₂₇F₉", "bonded_neighbours_Å": {"Si85": "F133 1.59, N99 1.69, N94 1.71, N79 1.72"}, "bonds_that_tie_it_to_the_surface_Å": {"Si85": [1.69, 1.71, 1.72]}, "bader_charges_e": {"Si85": 3.27}, "gap_eV": {"r²SCAN+rVV10": 4.66, "HSE06-D3(BJ)": 5.05}, "band_edges_from_the_vacuum_eV": {"r²SCAN+rVV10": {"highest_filled": -6.26, "lowest_empty": -1.6}, "HSE06-D3(BJ)": {"highest_filled": -6.92, "lowest_empty": -1.87}}, "dipole_e_Å": -0.94, "positions_Å": "N79 2.00 1.40 11.54; Si85 1.55 2.22 12.98; N94 2.19 3.80 13.13; N99 -0.14 2.35 12.94; F133 2.05 1.40 14.25"}, {"state": "the surface with 1 HCOO on its Si atom and 1 F fewer", "formula": "Si₄₅CH₂₈N₆₀O₂F₈", "other_starts_relaxed_by_dft_lie_higher_by_eV": [0.06], "bonded_neighbours_Å": {"Si85": "O141 1.66, N99 1.70, N94 1.71, N79 1.72"}, "bonds_that_tie_it_to_the_surface_Å": {"Si85": [1.7, 1.71, 1.72]}, "ligands'_bonds_to_metal_atoms_Å": ["HCOO: O141–Si85 1.66"], "rise_from_its_starting_place_Å": 0.01, "bader_charges_e": {"Si85": 3.25, "O141": -1.43, "O143": -1.2, "sum over the ligands": -0.86}, "gap_eV": {"r²SCAN+rVV10": 4.66, "HSE06-D3(BJ)": 5.05}, "band_edges_from_the_vacuum_eV": {"r²SCAN+rVV10": {"highest_filled": -6.55, "lowest_empty": -1.88}, "HSE06-D3(BJ)": {"highest_filled": -7.21, "lowest_empty": -2.15}}, "dipole_e_Å": -1.17, "positions_Å": "N79 1.98 1.39 11.55; Si85 1.53 2.23 12.99; N94 2.19 3.80 13.13; N99 -0.16 2.37 12.95; O141 2.06 1.41 14.34; C142 1.37 0.60 15.17; O143 1.92 -0.14 15.93; H144 0.27 0.69 15.07"}, {"state": "HCOOH", "formula": "CH₂O₂", "bonded_neighbours_Å": {"H1": "O2 0.97"}, "bader_charges_e": {"H1": 0.59, "O4": -1.21}}, {"state": "HF", "formula": "HF", "bonded_neighbours_Å": {"H1": "F2 0.92"}, "bader_charges_e": {"H1": 0.72, "F2": -0.72}}]}, "notes_on_the_results": {"doubts": ["The crystal's own narrow channels run straight through the slab, to its held back. Its lowest empty level lies at its back."]}, "run_times": ["r²SCAN+rVV10 relaxation in our DFT code, with the learned potential PET-MAD choosing the steps, 3 runs (141 to 144 atoms): 65 to 187 s each on 16 vCPUs (AMD EPYC, Intel Xeon).", "r²SCAN+rVV10 single point in our DFT code, with a search for lower electronic states, 3 runs (141 to 144 atoms): 68 to 141 s each on 16 vCPUs (AMD EPYC).", "search for low forms with the learned potential PET-MAD and D3(BJ) (141 atoms): 2,377 s on 32 vCPUs (Intel Xeon).", "rev-vdW-DF2 single point in our DFT code, with a search for lower electronic states, 2 runs (141 to 144 atoms): 42 to 158 s each on 16 vCPUs (AMD EPYC, Intel Xeon).", "RPBE single point in our DFT code, with a search for lower electronic states, 2 runs (141 to 144 atoms): 34 to 126 s each on 16 vCPUs (AMD EPYC, Intel Xeon).", "HSE06-D3(BJ) single point in our DFT code, with a search for lower electronic states (141 atoms): 18 s on one H200.", "ωB97M-V single point in our DFT code, with a search for lower electronic states (141 atoms): 32 s on one H200.", "search for low forms with the learned potential PET-MAD and D3(BJ) (144 atoms): 1,223 s on 16 vCPUs (Intel Xeon).", "HSE06-D3(BJ) single point in our DFT code, with a search for lower electronic states (144 atoms): 312 s on 16 vCPUs (AMD EPYC).", "ωB97M-V single point in our DFT code, with a search for lower electronic states (144 atoms): 558 s on 16 vCPUs (AMD EPYC).", "search for a molecule's low forms with the learned potential OrbMol-v2, 2 runs (2 to 5 atoms): 11 to 16 s each on 8 vCPUs (AMD EPYC).", "r²SCAN+rVV10 relaxation of a molecule in our DFT code, with the learned potential OrbMol-v2 choosing the steps, 2 runs (2 to 5 atoms): 12 to 16 s each on 16 vCPUs (AMD EPYC).", "r²SCAN+rVV10 single point of a molecule in our DFT code, with a search for lower electronic states, 2 runs (2 to 5 atoms): 32 to 40 s each on 8 vCPUs (AMD EPYC).", "rev-vdW-DF2 single point of a molecule in our DFT code, with a search for lower electronic states, 2 runs (2 to 5 atoms): 18 to 21 s each on 8 vCPUs (AMD EPYC).", "RPBE single point of a molecule in our DFT code, with a search for lower electronic states, 2 runs (2 to 5 atoms): 9 to 13 s each on 8 vCPUs (AMD EPYC).", "HSE06-D3(BJ) single point of a molecule in our DFT code, with a search for lower electronic states, 2 runs (2 to 5 atoms): 19 to 28 s each on 8 vCPUs (AMD EPYC).", "ωB97M-V single point of a molecule in our DFT code, with a search for lower electronic states, 2 runs (2 to 5 atoms): 66 to 72 s each on 8 vCPUs (AMD EPYC)."]}